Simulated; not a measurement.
{"formula": "CuSc5Te8", "space_group": "F-43m", "property": "orbital make-up of the electronic states", "method": {"name": "r²SCAN+rVV10, with Löwdin's projections of the states", "program": "our DFT code", "known_error": "In our tests on 61 crystals, our DFT code and VASP agreed within 0.05 eV on a centre and 1 point on a share nine times in ten, but another choice of orbitals often changes a share by 10 to 60% of itself, and typically moves a centre by 0.1 eV, or by 0.3 for an early metal's d and 0.7 for a metal's p."}, "notes": ["Our DFT code projects the states on free atoms' orbitals, made orthogonal by Löwdin's method, and our own script averages over energy, so counts and shares are approximate.", "A shell's centre is the mean energy of the middle 80% of its filled states, over all its element's atoms, and its marks are the means around their 10% and 90% points. Its count includes its share of the bonds, so a formally empty shell has one too.", "Energies are from the valence-band top, and states are counted down to −12 eV, or −17 for Sc 3d, Te 5s and Te 5p. A shell may have gaps between its marks, so its centre is a mean and needn't be a level. Weight in a distant band can pull a mark far out, and the centre too.", "The shares of the highest filled and the lowest empty state are means over any states that are degenerate with them. Those within 0.3 eV can differ, since a flatter band nearby can outweigh that state.", "The rest of the states lies in shells that aren't named, such as most elements' outer s, or in no orbital, as between the atoms. Most metals' empty p shells aren't projected on, so their neighbours' counts and shares take in part of that weight.", "The d shell of Sc is wide enough to take in part of the neighbours' states, so its weight in the filled states can be too high.", "These states are calculated without spin–orbit coupling, which would split Te 5p.", "The remaining notes are on the crystal's structure and ground state.", "r²SCAN+rVV10 puts Cu's and Ag's filled d levels too high, so such a compound's gap is typically 0.6 to 1.1 eV too narrow, and can close.", "With spin–orbit coupling a gap in r²SCAN+rVV10 is usually too narrow, so it needn't be nearer the real one than the gap without."], "structure": {"cell": {"a": 11.921}, "sites": [["Cu", "4a", 0, 0, 0], ["Sc", "4c", 0.25, 0.25, 0.25], ["Sc", "16e", 0.6316, 0.6316, 0.6316], ["Te", "16e", 0.3836, 0.3836, 0.3836], ["Te", "16e", 0.8739, 0.8739, 0.8739]], "relaxed_in": "r²SCAN+rVV10", "starting_structure": "a calculated one from the Alexandria database"}, "values": {"filled_shells": {"Cu 3d": {"electrons_per_atom": 9.8, "centre_eV": -1.68, "lower_mark_eV": -2.8, "upper_mark_eV": -0.6}, "Sc 3d": {"electrons_per_atom": 1.6, "centre_eV": -2.19, "lower_mark_eV": null, "upper_mark_eV": -0.8}, "Te 5s": {"electrons_per_atom": 1.8, "centre_eV": -10.75, "lower_mark_eV": -11.3, "upper_mark_eV": -9.9}, "Te 5p": {"electrons_per_atom": 4.7, "centre_eV": -2.34, "lower_mark_eV": -3.9, "upper_mark_eV": -0.9}}, "shares_within_0.3_eV_of_the_valence_band_top_percent": {"Te 5p": 60, "Cu 3d": 19, "Sc 3d": 17, "Te 5s": 1, "the rest": 3}, "shares_within_0.3_eV_of_the_conduction_band_bottom_percent": {"Sc 3d": 80, "Te 5p": 4, "Te 5s": 1, "the rest": 15}, "shares_of_the_highest_filled_state_percent": {"Te 5p": 63, "Sc 3d": 18, "Cu 3d": 15, "Te 5s": 1, "the rest": 3}, "shares_of_the_lowest_empty_state_percent": {"Sc 3d": 75, "Te 5p": 2, "Te 5s": 1, "the rest": 22}}, "ground_state": {"method": "r²SCAN+rVV10", "program": "our DFT code", "energy_above_hull_meV_per_atom": 70, "magnetic_order": "none"}, "notes_on_the_results": {"notes": ["Part of Sc 3d lies far down, among the s bands, which pull its lower mark down to −6.7 eV, so that isn't given as a value."]}, "run_times": {"this_property": ["Our DFT code, r²SCAN+rVV10 single point with density of states (14 atoms, 5×5×5 k-mesh, 8×8×8 k-mesh for the density of states): 29 s on 16 vCPUs (AMD EPYC)."]}}